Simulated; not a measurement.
{"formula": "Sr2AgCuSe2F2", "space_group": "P-4m2", "property": "infrared spectrum", "method": {"name": "r²SCAN, from the harmonic vibrations at Γ and the Born charges", "program": "dft", "known_error": "In our tests of r²SCAN on 200 measured infrared and Raman lines of 41 crystals, half of the frequencies were within 1.6% and nine in ten within 7%, soft ones worst, but no intensity was compared with a measurement."}, "notes": ["By symmetry, the optical modes are 2A1, seen in Raman spectra alone; and 5B2 + 7E, seen in both Raman and infrared spectra.", "Only a few kinds of bond are examined in naming a mode's motion, so it may also stretch others.", "The lines are at their harmonic, transverse frequencies, and a negative one is imaginary. Stability away from Γ wasn't calculated. Intensities are areas, averaged over directions and for a mole of the formula as it's written. A relative one has the largest as 100, and is null where symmetry forbids the line. Brackets give the direction of the field that is absorbed. Only the main shares of the kinetic energy are given.", "The remaining notes are on the crystal's structure and ground state.", "r²SCAN puts Cu's and Ag's filled d levels too high, so such a compound's gap is typically 0.6 to 1.1 eV too narrow, and can close."], "caution": "Some of these results are doubtful; see the notes after them.", "values": {"infrared_active_lines": 12, "strongest_line_cm-1": null, "as_calculated_for_the_unstable_structure": {"strongest_line_cm-1": 228, "its_intensity_km_per_mol": 613, "total_intensity_km_per_mol": 1885, "highest_polar_longitudinal_frequency_cm-1": 372, "lines": [{"frequency_cm-1": -22, "symmetry": "E (⊥ c)", "relative_intensity": 16, "raman_active": true, "kinetic_energy": "Se 32%, Ag 28%, Cu 27%"}, {"frequency_cm-1": 52, "symmetry": "B2 (∥ c)", "relative_intensity": 4, "raman_active": true, "kinetic_energy": "Cu 78%, Ag 17%"}, {"frequency_cm-1": 64, "symmetry": "E (⊥ c)", "relative_intensity": 0, "raman_active": true, "kinetic_energy": "Cu 59%, Ag 20%, Se 17%"}, {"frequency_cm-1": 92, "symmetry": "E (⊥ c)", "relative_intensity": 33, "raman_active": true, "kinetic_energy": "Sr 42%, Se 39%"}, {"frequency_cm-1": 92, "symmetry": "B2 (∥ c)", "relative_intensity": 8, "raman_active": true, "kinetic_energy": "Sr 55%, Ag 21%"}, {"frequency_cm-1": 115, "symmetry": "E (⊥ c)", "relative_intensity": 9, "raman_active": true, "kinetic_energy": "Sr 82%"}, {"frequency_cm-1": 141, "symmetry": "B2 (∥ c)", "relative_intensity": 29, "raman_active": true, "kinetic_energy": "Se 50%, Ag 41%", "motion": "stretches Ag–Se"}, {"frequency_cm-1": 148, "symmetry": "A1", "relative_intensity": null, "raman_active": true, "kinetic_energy": "Se 58%, Sr 42%"}, {"frequency_cm-1": 157, "symmetry": "E (⊥ c)", "relative_intensity": 13, "raman_active": true, "kinetic_energy": "Se 73%, Ag 17%", "motion": "stretches Ag–Se"}, {"frequency_cm-1": 184, "symmetry": "A1", "relative_intensity": null, "raman_active": true, "kinetic_energy": "Sr 58%, Se 42%"}, {"frequency_cm-1": 228, "symmetry": "E (⊥ c)", "relative_intensity": 100, "raman_active": true, "kinetic_energy": "F 83%, Sr 17%", "motion": "stretches Sr–F"}, {"frequency_cm-1": 230, "symmetry": "B2 (∥ c)", "relative_intensity": 0, "raman_active": true, "kinetic_energy": "F 100%", "motion": "stretches Sr–F"}, {"frequency_cm-1": 291, "symmetry": "B2 (∥ c)", "relative_intensity": 95, "raman_active": true, "kinetic_energy": "F 84%", "motion": "stretches Sr–F"}, {"frequency_cm-1": 294, "symmetry": "E (⊥ c)", "relative_intensity": 0, "raman_active": true, "kinetic_energy": "F 98%", "motion": "stretches Sr–F"}]}}, "structure": {"cell": {"a": 4.11, "c": 9.107}, "sites": [["Ag", "1a", 0, 0, 0], ["Sr", "2g", 0, 0.5, 0.3463], ["Cu", "1b", 0.5, 0.5, 0], ["Se", "2g", 0, 0.5, 0.815], ["F", "1c", 0.5, 0.5, 0.5], ["F", "1d", 0, 0, 0.5]], "relaxed_in": "r²SCAN", "starting_structure": "a calculated one from the Open Quantum Materials Database"}, "ground_state": {"method": "r²SCAN", "program": "dft", "energy_above_hull_meV_per_atom": 29, "magnetic_order": "none"}, "notes_on_the_results": {"notes": ["The second strongest line, at 291 cm⁻¹, is 95% as strong as the strongest, so a small error could make them change places. No line or strength counts as a value, since the structure is unstable.", "The Born charges, as means over directions and each element's atoms, are 0.87 for Ag, 2.83 for Sr, 1.00 for Cu, −2.08 for Se and −1.69 for F. A line's dipole needn't follow from the mean Born charges, since their principal values run from 0.48 to 1.07 for Ag, from 0.58 to 1.21 for Cu, from −2.49 to −1.43 for Se and from −2.32 to −1.37 for F.", "An imaginary frequency means that in r²SCAN the crystal would distort along that vibration. Moving the atoms along the vibration at 22i cm⁻¹ would lower the space group to Pm or C2, or further, depending on how its components are combined."]}, "run_times": {"this_property": ["r²SCAN DFPT Γ-point phonons, permittivity and Born charges with their ground state (8 atoms, 100 k-points, further k-points of its own for the field's response): 36 s on 16 vCPUs (AMD EPYC).", "r²SCAN DFPT Γ-point phonons with their ground state (8 atoms, 384 k-points): 42 s on 16 vCPUs (AMD EPYC).", "Together these used 21 vCPU-minutes."]}}